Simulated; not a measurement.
{"molecule": "PH2(SiMe3)", "what": "How (trimethylsilyl)phosphine ionises, takes up an electron and breaks into ions, in the gas", "formula": "C3H11PSi", "ligands": {"SiMe3": "trimethylsilyl"}, "about": "Each species is calculated as one molecule in vacuum, in its lowest form found. Molecules are chosen to fill series, and some have never been made.", "series": ["The ions of MH2(SiMe3), in the gas", "The ions of P(SiMe3)X2, in the gas", "The ions of PH2X, in the gas", "Ions by the loss of H from MH2(SiMe3), in the gas", "Ions by the loss of X from P(SiMe3)X2, in the gas", "Ions by the loss of H from PH2X, in the gas", "Ions by the loss of SiMe3 from MH2(SiMe3), in the gas", "Ions by the loss of SiMe3 from P(SiMe3)X2, in the gas", "Ions by the loss of X from PH2X, in the gas"], "method": {"program": "PySCF 2.15.1, with density fitting. Our own code converges most of its orbitals, by direct minimisation, moves the atoms, and does some of its sums in a faster order.", "structures": "Relaxed in ωB97X-D3(BJ) and def2-TZVP (def2-SVP on C and H past 12 atoms), with core potentials beyond Kr, and with diffuse s and p functions for an anion. Differences of its forces gave the harmonic vibrations. Hirshfeld's charges and spins rest on spherical, spin-restricted Hartree–Fock atoms in their ground configurations, with fractional fillings.", "search": "A neutral's shapes, conformers and spins were searched with the learned potential OrbMol-v2, and then with DFT. Each ion was relaxed in its likely spins, first in def2-SVP, from the neutral's structure, from forms that the potential proposed and, with up to 8 atoms, from stretched and bent ones. It's the lowest form that any start reached, even if its bonds changed. Other isomers weren't searched for, and may lie lower.", "energies": "Differences of single points on those structures, with all electrons and scalar relativity (X2C), in x2c-TZVPPall with diffuse s, p and d functions (on H, x2c-TZVPall with a diffuse s). Each electronic state is the lowest found in ωB97X-D3(BJ), and the other methods start from it. Open shells are unrestricted, and so is a singlet where that was found to lower it. The main method is ωB97M-V, whose VV10 term is added after convergence, and B2GP-PLYP is a double hybrid. Each species has the spin that is lowest in ωB97M-V, unless all three other functionals put another lower. PBE0, and r²SCAN more so, tend to spread a hole or an extra electron too widely, which makes such ions too stable. An anion counts only if it holds its electron, in ωB97M-V and at its own structure, since the energy of one that doesn't depends on the basis.", "CCSD(T)": "On BHandHLYP's determinant of the same state, in x2c-QZVPPall with diffuse s to f functions (on H, x2c-TZVPPall with diffuse s and p). The empty orbitals are cut to the natural ones with fillings over about 10⁻⁴, and MP2 adds the rest. The valence is correlated, with the outer core of groups 1 to 12 and the filled d shell of groups 13 and 14. It isn't extrapolated to a complete basis.", "shared_terms": "Every method's value includes the same spin–orbit shift, from two-component X2C with Boettger's screening, in a split-valence basis, with 30% exact and 70% non-collinear Slater exchange, whose spin part is scaled where a transition metal's spin would otherwise change. In tests that scaling itself lowered a state by up to 0.14 eV (2% of an ionisation energy), and which states had it isn't recorded. The shift can also miss much of a degenerate level's lowering, which matters most in small radicals of heavy metals. Adiabatic values and thresholds are for 0 K, with the same unscaled zero-point energies. Vertical ones have none. An affinity is positive where the anion lies below the neutral.", "neutrals_whose_search_was_refined_in_PBE0-D3(BJ)_in_dft": ["PH2(SiMe3)", "PH2", "SiMe3"]}, "checks_against_measurements": ["On 58 measured vertical ionisation energies of main-group molecules (all closed-shell, and mostly halides, hydrides and organics), ωB97M-V is off by a mean of 0.14 eV (1.3%), which passes the limit of 3% that was set beforehand, as do its trends. It had no case like this one, so this counts as unchecked.", "On 34 measured adiabatic ionisation energies of main-group molecules (mostly small hydrides, halides and alkyls, and none of Ga, In, Sn or Zn), ωB97M-V is off by a mean of 0.16 eV (1.6%), which passes the limit of 3% that was set beforehand, as do its trends. It had no case like this one, so this counts as unchecked.", "On 16 measured thresholds of dissociative ionisation (of halomethanes, three hydrides and three carbonyls), ωB97M-V is off by a mean of 0.25 eV (2.1%), which passes the limit of 3% that was set beforehand, as do its trends. It had no case like this one, so this counts as unchecked.", "Vertical affinities and the other thresholds have no check of their own."], "check_of_the_search": "120 of these molecules, of up to 25 atoms, were drawn at random and calculated again from other starts, with twice the search. Of 63 main-group ones, 59 kept their ionisation energies and adiabatic affinity within 0.05 eV (about 0.5% of an ionisation energy), and in 1 a value changed by over 0.2 eV or only one search found the ion. Of 57 with a transition metal, 54 kept their ionisation energies and adiabatic affinity within 0.05 eV (about 0.5% of an ionisation energy), and in none a value changed by over 0.2 eV or only one search found the ion.", "check_in_a_second_code": "Psi4 1.11 repeated ωB97M-V's single points for 56 small molecules drawn at random, from its own first guess and with no search for the electronic state. Of 99 adiabatic ionisation energies and affinities, 88 agree within 0.02 eV (about 0.2% of an ionisation energy, or 1% of an affinity), and 9 differ by over 0.1 eV. In 8 of those Psi4's total energies are the higher, as they would be if it stopped in a higher state. The median difference is 0.3 meV. ", "ionisation": {"vertical_ionisation_energy": {"eV": {"ωB97M-V": 9.11, "PBE0-D3(BJ)": 8.96, "r²SCAN-D4": 8.89, "B2GP-PLYP-D3(BJ)": 9.05, "CCSD(T)": 9.19}, "agreement": "They agree on its sign, and span 0.30 eV (3% of ωB97M-V's).", "of_which_eV": {"spin–orbit": 0.0}}, "adiabatic_ionisation_energy": {"eV": {"ωB97M-V": 8.29, "PBE0-D3(BJ)": 8.15, "r²SCAN-D4": 8.11, "B2GP-PLYP-D3(BJ)": 8.19, "CCSD(T)": 8.34}, "agreement": "They agree on its sign, and span 0.23 eV (3% of ωB97M-V's).", "of_which_eV": {"zero-point": -0.03, "spin–orbit": 0.0}}, "the_ion's_relaxation_from_the_neutral's_structure_in_ωB97M-V_eV": -0.8, "the_orbital_that_is_emptied_in_ωB97M-V": {"percent_on": {"P 3p": 71, "C 2p": 9, "Si 3p": 8, "P 3s": 7}, "rms_radius_Å": 1.8, "without_that_electron_it_is_a": "doublet"}}, "attachment": {"notes": ["At the neutral's structure, PH2(SiMe3)⁻ isn't bound in these calculations, so no vertical affinity is given.", "No form of PH2(SiMe3)⁻ was found that holds its electron and lies less than 1 eV above PH2(SiMe3), in ωB97X-D3(BJ) and without zero-point energy."]}, "breaking": {"a_threshold_is": "The least energy that an electron has to bring, for two parts at rest in their lowest forms. An ion can appear later than that, since no barrier or rate of breaking is calculated, and attachment happens only at the molecule's resonances, which aren't calculated either. A negative threshold means that the step gives out energy. To break a bond into neutrals or an ion pair, an electron usually has to excite the molecule first, which can take several eV more than the energy given. Only the breaks that are listed were calculated, and another, such as one within a ligand or the loss of H2 or HX, may need less.", "breaks": [{"parts": [{"species": "PH(SiMe3)", "name": "hydrido(trimethylsilyl)phosphorus", "spins": {"PH(SiMe3)": "doublet", "PH(SiMe3)⁺": "singlet", "PH(SiMe3)⁻": "singlet"}, "in_ωB97M-V_eV": {"adiabatic ionisation energy, to PH(SiMe3)⁺ (rearranged)": 7.04, "adiabatic electron affinity": 1.67}, "notes": ["PH(SiMe3)⁺ has 1 new P–C contact at a bonding distance (1.92 Å).", "In the search's def2-SVP, the lowest form with the neutral's bonds is a triplet 1.3 eV higher, which may not be a minimum."]}, {"species": "H", "name": "hydrogen atom", "spins": {"H": "doublet", "H⁺": "singlet", "H⁻": "singlet"}, "in_ωB97M-V_eV": {"adiabatic ionisation energy": 13.45, "adiabatic electron affinity": 0.76}}], "thresholds": [{"bond dissociation energy at 0 K": "PH2(SiMe3) → PH(SiMe3) + H", "eV": {"ωB97M-V": 3.5, "PBE0-D3(BJ)": 3.35, "r²SCAN-D4": 3.35, "B2GP-PLYP-D3(BJ)": 3.38, "CCSD(T)": 3.47}, "agreement": "They agree on its sign, and span 0.15 eV (4% of ωB97M-V's).", "of_which_eV": {"zero-point": -0.26, "spin–orbit": 0.0}}, {"dissociative ionisation": "e⁻ + PH2(SiMe3) → PH(SiMe3)⁺ (rearranged) + H + 2 e⁻", "eV": {"ωB97M-V": 10.54, "PBE0-D3(BJ)": 10.47, "r²SCAN-D4": 10.55, "B2GP-PLYP-D3(BJ)": 10.57, "CCSD(T)": 10.72}, "agreement": "They agree on its sign, and span 0.25 eV (2% of ωB97M-V's).", "of_which_eV": {"zero-point": -0.21, "spin–orbit": 0.0}, "dissociation_energy_of_PH2(SiMe3)⁺_into_these_in_ωB97M-V_eV": 2.25}, {"dissociative ionisation": "e⁻ + PH2(SiMe3) → PH(SiMe3) + H⁺ + 2 e⁻", "eV": {"ωB97M-V": 16.95, "PBE0-D3(BJ)": 16.99, "r²SCAN-D4": 16.95, "B2GP-PLYP-D3(BJ)": 16.96, "CCSD(T)": 17.07}, "agreement": "They agree on its sign, and span 0.12 eV (1% of ωB97M-V's).", "of_which_eV": {"zero-point": -0.26, "spin–orbit": 0.0}, "dissociation_energy_of_PH2(SiMe3)⁺_into_these_in_ωB97M-V_eV": 8.66}, {"dissociative attachment": "e⁻ + PH2(SiMe3) → PH(SiMe3)⁻ + H", "eV": {"ωB97M-V": 1.82, "PBE0-D3(BJ)": 1.79, "r²SCAN-D4": 1.78, "B2GP-PLYP-D3(BJ)": 1.79, "CCSD(T)": 1.74}, "agreement": "They agree on its sign, and span 0.08 eV (4% of ωB97M-V's).", "of_which_eV": {"zero-point": -0.29, "spin–orbit": 0.0}}, {"dissociative attachment": "e⁻ + PH2(SiMe3) → PH(SiMe3) + H⁻", "eV": {"ωB97M-V": 2.73, "PBE0-D3(BJ)": 2.77, "r²SCAN-D4": 2.67, "B2GP-PLYP-D3(BJ)": 2.87, "CCSD(T)": 2.75}, "agreement": "They agree on its sign, and span 0.20 eV (7% of ωB97M-V's).", "of_which_eV": {"zero-point": -0.26, "spin–orbit": 0.0}}, {"ion pair": "e⁻ + PH2(SiMe3) → PH(SiMe3)⁺ (rearranged) + H⁻ + e⁻", "eV": {"ωB97M-V": 9.78, "PBE0-D3(BJ)": 9.88, "r²SCAN-D4": 9.87, "B2GP-PLYP-D3(BJ)": 10.06, "CCSD(T)": 10.0}, "agreement": "They agree on its sign, and span 0.28 eV (3% of ωB97M-V's).", "of_which_eV": {"zero-point": -0.21, "spin–orbit": 0.0}}]}, {"parts": [{"species": "PH2", "name": "phosphorus dihydride", "spins": {"PH2": "doublet", "PH2⁺": "singlet", "PH2⁻": "singlet"}, "in_ωB97M-V_eV": {"adiabatic ionisation energy": 9.68, "adiabatic electron affinity": 1.23}}, {"species": "SiMe3", "name": "trimethylsilyl radical", "spins": {"SiMe3": "doublet", "SiMe3⁺": "singlet", "SiMe3⁻": "singlet"}, "in_ωB97M-V_eV": {"adiabatic ionisation energy": 6.05, "adiabatic electron affinity": 0.92}}], "thresholds": [{"bond dissociation energy at 0 K": "PH2(SiMe3) → PH2 + SiMe3", "eV": {"ωB97M-V": 3.29, "PBE0-D3(BJ)": 3.14, "r²SCAN-D4": 3.01, "B2GP-PLYP-D3(BJ)": 3.17, "CCSD(T)": 3.21}, "agreement": "They agree on its sign, and span 0.28 eV (9% of ωB97M-V's).", "of_which_eV": {"zero-point": -0.15, "spin–orbit": 0.0}}, {"dissociative ionisation": "e⁻ + PH2(SiMe3) → PH2⁺ + SiMe3 + 2 e⁻", "eV": {"ωB97M-V": 12.97, "PBE0-D3(BJ)": 13.13, "r²SCAN-D4": 13.17, "B2GP-PLYP-D3(BJ)": 12.96, "CCSD(T)": 13.0}, "agreement": "They agree on its sign, and span 0.21 eV (2% of ωB97M-V's).", "of_which_eV": {"zero-point": -0.15, "spin–orbit": 0.0}, "dissociation_energy_of_PH2(SiMe3)⁺_into_these_in_ωB97M-V_eV": 4.68}, {"dissociative ionisation": "e⁻ + PH2(SiMe3) → PH2 + SiMe3⁺ + 2 e⁻", "eV": {"ωB97M-V": 9.34, "PBE0-D3(BJ)": 9.37, "r²SCAN-D4": 9.31, "B2GP-PLYP-D3(BJ)": 9.33, "CCSD(T)": 9.47}, "agreement": "They agree on its sign, and span 0.16 eV (2% of ωB97M-V's).", "of_which_eV": {"zero-point": -0.17, "spin–orbit": 0.0}, "dissociation_energy_of_PH2(SiMe3)⁺_into_these_in_ωB97M-V_eV": 1.05}, {"dissociative attachment": "e⁻ + PH2(SiMe3) → PH2⁻ + SiMe3", "eV": {"ωB97M-V": 2.06, "PBE0-D3(BJ)": 1.99, "r²SCAN-D4": 1.89, "B2GP-PLYP-D3(BJ)": 2.06, "CCSD(T)": 2.0}, "agreement": "They agree on its sign, and span 0.17 eV (8% of ωB97M-V's).", "of_which_eV": {"zero-point": -0.17, "spin–orbit": 0.0}}, {"dissociative attachment": "e⁻ + PH2(SiMe3) → PH2 + SiMe3⁻", "eV": {"ωB97M-V": 2.37, "PBE0-D3(BJ)": 2.42, "r²SCAN-D4": 2.33, "B2GP-PLYP-D3(BJ)": 2.39, "CCSD(T)": 2.3}, "agreement": "They agree on its sign, and span 0.12 eV (5% of ωB97M-V's).", "of_which_eV": {"zero-point": -0.21, "spin–orbit": 0.0}}, {"ion pair": "e⁻ + PH2(SiMe3) → PH2⁻ + SiMe3⁺ + e⁻", "eV": {"ωB97M-V": 8.11, "PBE0-D3(BJ)": 8.23, "r²SCAN-D4": 8.18, "B2GP-PLYP-D3(BJ)": 8.22, "CCSD(T)": 8.25}, "agreement": "They agree on its sign, and span 0.14 eV (2% of ωB97M-V's).", "of_which_eV": {"zero-point": -0.19, "spin–orbit": 0.0}}]}], "notes": ["In ωB97M-V the lowest dissociative ionisation here is e⁻ + PH2(SiMe3) → PH2 + SiMe3⁺ + 2 e⁻, at 9.34 eV. It's the lowest in the other methods too.", "In ωB97M-V the lowest dissociative attachment here is e⁻ + PH2(SiMe3) → PH(SiMe3)⁻ + H, at 1.82 eV. It's the lowest in the other methods too."]}, "structures": [{"species": "PH2(SiMe3)", "spin": "singlet", "in_ωB97X-D3(BJ)": {"parts": [{"part": "P", "count": 1, "Hirshfeld_charge_e": -0.08}, {"part": "H", "count": 2, "distances_Å": {"P–H": 1.42}, "Hirshfeld_charge_e": 0.0}, {"part": "SiMe3", "count": 1, "distances_Å": {"P–Si": 2.253}, "Hirshfeld_charge_e": 0.09}], "angles_degrees": {"H–P–H": [94], "H–P–Si": [95]}, "zero_point_energy_eV": 3.527, "atoms_Å": "P 0.000 0.000 0.000; H -0.786 1.074 -0.496; H -0.424 0.173 1.344; C 2.542 1.559 -1.478; Si 1.866 1.238 0.238; C 3.082 0.226 1.240; C 1.518 2.861 1.104; H 3.477 2.141 -1.424; H 1.824 2.130 -2.088; H 2.758 0.615 -2.002; H 4.031 0.773 1.367; H 3.303 -0.732 0.744; H 2.683 0.004 2.243; H 0.792 3.465 0.537; H 1.104 2.692 2.110; H 2.443 3.452 1.210"}}, {"species": "PH2(SiMe3)⁺", "spin": "doublet", "⟨S²⟩_in_ωB97M-V": 0.75, "starts_relaxed": {"by the learned potential": 22, "by DFT": 2}, "in_ωB97X-D3(BJ)": {"parts": [{"part": "P", "count": 1, "Hirshfeld_charge_e": 0.35, "Hirshfeld_spin": 0.84}, {"part": "H", "count": 2, "distances_Å": {"P–H": 1.408}, "Hirshfeld_charge_e": 0.07, "Hirshfeld_spin": 0.03}, {"part": "SiMe3", "count": 1, "distances_Å": {"P–Si": 2.358}, "Hirshfeld_charge_e": 0.51, "Hirshfeld_spin": 0.1}], "angles_degrees": {"H–P–H": [104], "H–P–Si": [120]}, "zero_point_energy_eV": 3.5, "atoms_Å": "P 0.000 0.000 0.000; H 0.114 -1.397 0.131; H -0.198 0.195 -1.380; C 0.766 3.096 0.796; Si 1.442 1.427 1.201; C 3.069 1.012 0.420; C 1.217 0.843 2.937; H 0.783 3.302 -0.285; H 1.406 3.852 1.284; H -0.258 3.232 1.175; H 3.354 -0.041 0.569; H 3.834 1.636 0.917; H 3.096 1.249 -0.653; H 1.487 -0.217 3.060; H 0.189 0.999 3.297; H 1.889 1.431 3.585"}}], "run_times": ["ωB97X-D3(BJ) relaxations of a neutral species, with its vibrations, and its single points in four functionals and with spin–orbit coupling, and its ions at that structure, its Hartree–Fock orbitals and its dipole in small fields, in PySCF, 5 runs (1 to 16 atoms): 6 to 935 s each on 4 vCPUs (AMD EPYC, Intel Xeon).", "CCSD(T) in a quadruple-zeta basis, in PySCF, 12 runs (13 to 16 atoms): 74 to 1,140 s each on 8 vCPUs (AMD EPYC, Intel Xeon).", "search over the ions' shapes, conformers and spins, with the learned potential OrbMol-v2, 4 runs (3 to 16 atoms): 16 to 62 s each on 4 vCPUs (AMD EPYC).", "ωB97X-D3(BJ) relaxations of a cation, with its vibrations, and its single points in four functionals and with spin–orbit coupling, in PySCF, 5 runs (1 to 16 atoms): 4 to 554 s each on 4 vCPUs (AMD EPYC).", "ωB97X-D3(BJ) relaxations of an anion, in PySCF (16 atoms): 230 s on 4 vCPUs (AMD EPYC).", "search over shapes, conformers and spins, with the learned potential OrbMol-v2 (15 atoms): 19 s on 4 vCPUs (Intel Xeon).", "ωB97X-D3(BJ) relaxations of an anion, with its vibrations, and its single points in four functionals and with spin–orbit coupling, in PySCF, 4 runs (1 to 15 atoms): 4 to 563 s each on 4 vCPUs (AMD EPYC).", "CCSD(T) in a quadruple-zeta basis, in PySCF, 6 runs (1 to 3 atoms): 4 to 12 s each on 4 vCPUs (AMD EPYC)."]}